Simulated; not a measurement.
{"title": "C₂H₄(g) → C₂H₄*, at two top atoms that face each other across a trough (bare Si and bare Si) on otherwise H-covered Si(110)", "sort": "addition to dangling bonds", "process": "epitaxy on Si from the vapour, or its doping, pretreatment or contamination", "equation": "C₂H₄(g) → C₂H₄*", "surface": "H-covered Si(110): unreconstructed. Each dangling bond bears H, except at the reacting site. The site is two top atoms that face each other across a trough (Si and Si), which are bare. What it costs to uncover a site isn't counted. In the equation, * marks a group on the surface.", "molecules": ["ethylene"], "series": [{"series": "addition to dangling bonds, as the reaction changes (crystal: Si; face: (110); cover of the other sites: H; at two top atoms that face each other across a trough (bare Si and bare Si))", "what_changes": "the reaction", "here": "C₂H₄(g) → C₂H₄*"}, {"series": "addition to dangling bonds, as the crystal changes (reaction: C₂H₄(g) → C₂H₄*; face: (110); cover of the other sites: H; site: two top atoms that face each other across a trough)", "what_changes": "the crystal", "here": "Si, at two top atoms that face each other across a trough (bare Si and bare Si)"}, {"series": "addition to dangling bonds, as the site's atoms change (reaction: C₂H₄(g) → C₂H₄*; crystal: Si; face: (110); cover of the other sites: H; site: two top atoms that face each other across a trough)", "what_changes": "the site's atoms", "here": "at two top atoms that face each other across a trough (bare Si and bare Si)"}], "method": {"slab": "The slab has 5 atomic layers, and was built at the bulk's r²SCAN+rVV10 lattice constants. Its lowest layer is held, as is the underside's ending of H. The top's reconstruction and cover were chosen, and weren't tested against others. For this record DFT relaxed all but the 24 held atoms of the slab's 82 (Si₆₀H₂₂), in a periodic cell of 11.53 by 10.87 Å at 90° (1.25 nm²) that is 25 Å high.", "dft": "Plane-wave PAW DFT in our DFT code, with a cutoff of 510 eV (around which the plane waves fade out), a 2×2 mesh of k-points shifted from Γ by 0.5 and 0.5 of a step, Gaussian smearing of 0.02 eV and a dipole correction. Each gas is one molecule in a box, at the same cutoff. Structures were converged on r²SCAN+rVV10's own forces, to 0.03 eV/Å unless a doubt says otherwise, by our optimiser, in which a learned potential only chooses the next point. Each energy is then a single point with a search for lower electronic states, magnetic ones included. The values in HSE06-D3(BJ), rev-vdW-DF2 and RPBE are such single points on r²SCAN+rVV10's structures, and not those methods' own minima or saddles. RPBE has no dispersion term, so can put a state that dispersion binds, as it does a large adsorbed molecule, far too high.", "search": "Paths were searched with the potential PET-MAD (PET-MAD-S 1.6, learned from r²SCAN without spin), with D3(BJ) added. From 1 choice of reacting atoms it relaxed 104 poses with the bonds half made, tried to climb from 11 of them to saddles, and drove the bonds from 10 other starts, and found 10 paths, repeats included. 4 of the lowest paths were then tried in DFT. The record gives one that runs downhill from the gas if there is one, and otherwise the lowest, preferring those without side reactions. Each saddle has a negative curvature in DFT, and was followed down on both sides. A lower path, or another reaction altogether, may exist. Any barrier between the gas and the path's start wasn't searched for in DFT.", "zero_point_terms": "They are harmonic, from the vibrations of 18 atoms at and around the reacting bonds, with all the others held. Each is for r²SCAN+rVV10's own states, and needn't suit a method whose value is between others."}, "known_errors": ["This sort of step missed our check against measurements. Against the measured activation energy of acetylene's sticking on Si(001), with zero-point terms added and the lowest of our mechanisms, r²SCAN+rVV10 was 0.50 eV too low (311% of its size). On the same structures the error was 0.48 eV (302%) in HSE06-D3(BJ), 0.41 eV (255%) in rev-vdW-DF2, 0.01 eV (6%) in RPBE. An apparent activation energy of sticking is only a rough measure of the saddle's energy from the gas.", "In 94 random steps of this kind, a second search with two to four times the tries found a path more than 0.1 eV lower, or one with no barrier, in 6, where barriers averaged 1.0 eV. Six slower ones hadn't ended, and neither search can find a mechanism that wasn't among its routes.", "On our structures, mostly of non-metals, VASP's single points repeated 133 of r²SCAN+rVV10's barriers to 0.008 eV on average (1% of their mean size), and 159 reaction energies to 0.012 eV (1%). A finer k-mesh moved such values by under 0.01 eV on average (under 1%), and by 0.17 eV at most.", "Energies are electronic ones, extrapolated to no smearing, with no zero-point, thermal or entropy terms and no spin–orbit coupling. They hold for this slab and coverage, and the slab's size wasn't varied for this case."], "doubts": ["Some of these results are doubtful; see the notes after them."], "reacting_bonds": {"site_and_mechanism": "one C atom bonds to each site", "bonds_to_form": ["C83–Si5", "C84–Si8"]}, "outcome": "One saddle was found on the path.", "values": [{"quantity": "barrier", "definition": "The energy of the saddle less that of the path's start.", "eV": {"r²SCAN+rVV10": 0.37, "HSE06-D3(BJ)": 0.35, "rev-vdW-DF2": 0.35, "RPBE": 0.46}, "agreement": "The slab's 3 methods with dispersion span 0.02 eV, or 5% of r²SCAN+rVV10's value.", "zero_point_term_to_add_eV": {"r²SCAN+rVV10": -0.01}}, {"quantity": "saddle's energy from the gas", "definition": "The energy of the saddle less that of the reactants apart. It's negative where the saddle lies below the gas's level.", "eV": {"r²SCAN+rVV10": -0.37, "HSE06-D3(BJ)": -0.38, "rev-vdW-DF2": -0.18, "RPBE": 0.38}, "agreement": "The slab's 3 methods with dispersion agree on the sign, and span 0.20 eV, or 54% of r²SCAN+rVV10's value. RPBE, without dispersion, has the opposite sign to r²SCAN+rVV10.", "zero_point_term_to_add_eV": {"r²SCAN+rVV10": -0.01}}, {"quantity": "reverse barrier", "definition": "The energy of the saddle less that of the path's end.", "eV": {"r²SCAN+rVV10": 2.59, "HSE06-D3(BJ)": 2.68, "rev-vdW-DF2": 2.71, "RPBE": 2.61}, "agreement": "The slab's 3 methods with dispersion span 0.12 eV, or 5% of r²SCAN+rVV10's value.", "zero_point_term_to_add_eV": {"r²SCAN+rVV10": -0.13}}, {"quantity": "adsorption energy, with a bond of the step's already formed", "definition": "The energy of the path's start less that of the reactants apart. In that state Si8–C84 formed already, so the step has begun. Only places near the reacting sites were searched.", "eV": {"r²SCAN+rVV10": -0.74, "HSE06-D3(BJ)": -0.74, "rev-vdW-DF2": -0.53, "RPBE": -0.08}, "agreement": "The slab's 3 methods with dispersion agree on the sign, and span 0.21 eV, or 28% of r²SCAN+rVV10's value. RPBE, without dispersion, has the same sign as r²SCAN+rVV10.", "zero_point_term_to_add_eV": {"r²SCAN+rVV10": 0.0}}, {"quantity": "reaction energy", "definition": "The energy of the path's end less that of the reactants apart. It's negative where the step releases energy. The product is the minimum in which this path ends, and may not be the lowest.", "eV": {"r²SCAN+rVV10": -2.96, "HSE06-D3(BJ)": -3.06, "rev-vdW-DF2": -2.89, "RPBE": -2.23}, "agreement": "The slab's 3 methods with dispersion agree on the sign, and span 0.17 eV, or 6% of r²SCAN+rVV10's value. RPBE, without dispersion, has the same sign as r²SCAN+rVV10.", "zero_point_term_to_add_eV": {"r²SCAN+rVV10": 0.12}}], "rate_constants": {"about": "log₁₀ of rates in s⁻¹ over one saddle at one site, by harmonic transition-state theory. Each takes its method's energies, and r²SCAN+rVV10's quantum vibrations of the atoms that the zero-point terms cover, with those under 50 cm⁻¹ raised to that. The spread is that of the methods with dispersion. It isn't the whole error, since tunnelling, other paths, anharmonic motion and the other atoms' entropy are left out. None is given where a barrier is too low for the theory, or from a molecule that the method binds by under 3kT. They haven't been checked against measurements, and aren't rates of growth or etching.", "tables": [{"of": "From the gas over the saddle. It's for a free site and an ideal gas at 1 Torr, and holds while adsorbed molecules mostly desorb again. None is given where they would mostly fill the site.", "rates": [{"celsius": 400, "log10_per_second": {"r²SCAN+rVV10": 4.7, "HSE06-D3(BJ)": 4.8, "rev-vdW-DF2": 3.3, "RPBE": -0.9}, "spread_in_decades": 1.5}, {"celsius": 600, "log10_per_second": {"r²SCAN+rVV10": 4.2, "HSE06-D3(BJ)": 4.3, "rev-vdW-DF2": 3.1, "RPBE": -0.1}, "spread_in_decades": 1.2}, {"celsius": 800, "log10_per_second": {"r²SCAN+rVV10": 3.9, "HSE06-D3(BJ)": 4.0, "rev-vdW-DF2": 3.0, "RPBE": 0.4}, "spread_in_decades": 1.0}, {"celsius": 1000, "log10_per_second": {"r²SCAN+rVV10": 3.8, "HSE06-D3(BJ)": 3.8, "rev-vdW-DF2": 3.0, "RPBE": 0.8}, "spread_in_decades": 0.8}]}, {"of": "From the path's start over the saddle. The molecule can desorb instead, so this doesn't rank gases by how readily they react.", "rates": [{"celsius": 400, "log10_per_second": {"r²SCAN+rVV10": 9.4, "HSE06-D3(BJ)": 9.5, "rev-vdW-DF2": 9.5, "RPBE": null}, "spread_in_decades": 0.1}, {"celsius": 600, "log10_per_second": {"r²SCAN+rVV10": 10.0, "HSE06-D3(BJ)": 10.1, "rev-vdW-DF2": 10.1, "RPBE": null}, "spread_in_decades": 0.1}, {"celsius": 800, "log10_per_second": {"r²SCAN+rVV10": 10.4, "HSE06-D3(BJ)": 10.5, "rev-vdW-DF2": 10.5, "RPBE": null}, "spread_in_decades": 0.1}, {"celsius": 1000, "log10_per_second": {"r²SCAN+rVV10": 10.7, "HSE06-D3(BJ)": 10.8, "rev-vdW-DF2": 10.8, "RPBE": null}, "spread_in_decades": 0.1}]}, {"of": "Backwards from the path's end over the saddle.", "rates": [{"celsius": 400, "log10_per_second": {"r²SCAN+rVV10": -4.1, "HSE06-D3(BJ)": -4.8, "rev-vdW-DF2": -5.0, "RPBE": -4.3}, "spread_in_decades": 0.9}, {"celsius": 600, "log10_per_second": {"r²SCAN+rVV10": 0.3, "HSE06-D3(BJ)": -0.3, "rev-vdW-DF2": -0.4, "RPBE": 0.1}, "spread_in_decades": 0.7}, {"celsius": 800, "log10_per_second": {"r²SCAN+rVV10": 3.0, "HSE06-D3(BJ)": 2.6, "rev-vdW-DF2": 2.4, "RPBE": 2.9}, "spread_in_decades": 0.6}, {"celsius": 1000, "log10_per_second": {"r²SCAN+rVV10": 4.9, "HSE06-D3(BJ)": 4.5, "rev-vdW-DF2": 4.4, "RPBE": 4.8}, "spread_in_decades": 0.5}]}]}, "notes": ["In the potential, 6 of the 10 paths that were found reached the product with no saddle.", "The first search's path had its top at -0.37 eV from the reactants apart in r²SCAN+rVV10, and a saddle at which none of the step's bonds was clearly changing. So the search was repeated from another seed. That gave a path whose saddles and end reach -0.21 eV, and whose last energy, with any further reactions, is -1.17 eV. It was less sound or not clearly better, so this record gives the first. The first's last energy is -2.96 eV."], "states": {"about": "All of these are r²SCAN+rVV10's, unless a key names another method. An atom's number is its place in the cell, and a bonded neighbour is any atom within about 1.3 times the sum of the covalent radii, which at a saddle can be a mere contact. Energies count from the surface before the step, with any arriving gas far away. An imaginary wavenumber is from DFT's curvature along a direction that the optimiser's model gave, so its size is a lower limit. Stiff vibrations are the harmonic ones above 1300 cm⁻¹, of the atoms around the reacting bonds alone. Bader's charges are left out where their basins were doubtful, and on a slab with covalent bonds between like atoms, where their signs can mislead. Löwdin's are on another scale, and are too positive by the electrons that their orbitals miss, as their mean shows. Atoms' moments are Hirshfeld's. A slab's gap and edges are those of the whole thin slab at its k-points, surface states and underside included, so they aren't the material's own. Those points omit Γ, so they can overstate even the slab's gap, and serve only to compare states. Where a molecule has no bound empty level, its LUMO is a state of its box. The dipole is the whole cell's, and is positive where its positive end is on top.", "in_order": [{"state": "the surface before the step", "is": "a minimum", "stiff_vibrations_per_cm": [2148, 2149, 2152, 2157], "bonded_neighbours_Å": {"Si5": "Si2 2.33, Si17 2.33, Si3 2.33", "Si8": "Si11 2.33, Si20 2.33, Si10 2.33"}, "loewdin_charges_e": {"Si5": 0.02, "Si8": 0.02, "mean of all atoms": 0.04}, "moments_muB": {"cell": 0.0, "Si8": 0.57, "Si5": -0.57}, "gap_eV": {"r²SCAN+rVV10": 1.21, "HSE06-D3(BJ)": 1.55}, "band_edges_from_the_vacuum_eV": {"r²SCAN+rVV10": {"highest_filled": -5.09, "lowest_empty": -3.88}, "HSE06-D3(BJ)": {"highest_filled": -5.27, "lowest_empty": -3.73}}, "dipole_e_Å": -0.02}, {"state": "the arriving gas", "is": "a molecule of C₂H₄", "stiff_vibrations_per_cm": [1384, 1472, 1683, 3119, 3139, 3196, 3226], "bonded_neighbours_Å": {"C83": "H85 1.08, H86 1.08, C84 1.32", "C84": "H88 1.08, H87 1.08, C83 1.32"}, "loewdin_charges_e": {"C83": -0.29, "C84": -0.29, "mean of all atoms": 0.04}, "homo_lumo_gap_eV": {"r²SCAN+rVV10": 6.24, "HSE06-D3(BJ)": 7.1}}, {"state": "the path's start", "is": "a minimum", "energy_eV": -0.74, "lengths_Å": {"C83–Si5": 5.2, "C84–Si8": 1.93}, "bonded_neighbours_Å": {"Si5": "Si3 2.33, Si2 2.33, Si17 2.33", "Si8": "C84 1.93, Si11 2.34, Si10 2.35, Si20 2.36", "C83": "H86 1.08, H85 1.08, C84 1.46", "C84": "H88 1.09, H87 1.10, C83 1.46, Si8 1.93"}, "loewdin_charges_e": {"Si5": 0.01, "Si8": 0.33, "C83": -0.3, "C84": -0.48, "mean of all atoms": 0.04}, "moments_muB": {"cell": 0.0, "C83": 0.65, "Si5": -0.56}, "gap_eV": {"r²SCAN+rVV10": 1.06, "HSE06-D3(BJ)": 1.51}, "dipole_e_Å": 0.05}, {"state": "the saddle", "is": "a saddle", "energy_eV": -0.37, "lengths_Å": {"C83–Si5": 3.45, "C84–Si8": 1.92}, "imaginary_wavenumber_per_cm": 197, "bonded_neighbours_Å": {"Si5": "Si3 2.33, Si17 2.34, Si2 2.34", "Si8": "C84 1.92, Si11 2.34, Si10 2.35, Si20 2.38", "C83": "H86 1.08, H85 1.08, C84 1.47", "C84": "H87 1.10, H88 1.10, C83 1.47, Si8 1.92"}, "loewdin_charges_e": {"Si5": 0.01, "Si8": 0.33, "C83": -0.27, "C84": -0.51, "mean of all atoms": 0.04}, "moments_muB": {"cell": 0.0, "C83": 0.63, "Si5": -0.52}, "gap_eV": {"r²SCAN+rVV10": 1.24, "HSE06-D3(BJ)": 1.58}, "dipole_e_Å": 0.13}, {"state": "the path's end", "is": "a minimum", "energy_eV": -2.96, "lengths_Å": {"C83–Si5": 1.93, "C84–Si8": 1.93}, "bonded_neighbours_Å": {"Si5": "C83 1.93, Si17 2.33, Si2 2.35, Si3 2.39", "Si8": "C84 1.93, Si20 2.33, Si11 2.35, Si10 2.39", "C83": "H85 1.09, H86 1.10, C84 1.56, Si5 1.93", "C84": "H87 1.09, H88 1.10, C83 1.56, Si8 1.93"}, "loewdin_charges_e": {"Si5": 0.33, "Si8": 0.33, "C83": -0.51, "C84": -0.51, "mean of all atoms": 0.04}, "gap_eV": {"r²SCAN+rVV10": 2.05, "HSE06-D3(BJ)": 2.48}, "dipole_e_Å": 0.16}]}, "structures": {"about": "Positions in Å of the reacting groups and the atoms that hold them, with the vacuum along +z. The slab is periodic in its plane, so two bonded atoms may be printed a cell apart. The minima and saddles are r²SCAN+rVV10's.", "the path's start": "Si2 3.84 1.36 14.89; Si3 7.69 1.36 14.88; Si5 5.76 2.67 14.83; Si8 3.86 6.82 14.93; Si10 1.93 8.15 14.88; Si11 5.77 8.17 14.87; Si17 5.76 4.08 12.98; Si20 3.84 5.45 13.00; C83 4.12 6.68 17.70; C84 3.93 5.78 16.56; H85 5.10 7.04 17.97; H86 3.27 7.11 18.21; H87 4.76 5.07 16.43; H88 3.00 5.21 16.62", "the saddle": "Si2 3.82 1.36 14.89; Si3 7.68 1.36 14.88; Si5 5.76 2.66 14.86; Si8 3.91 6.86 14.96; Si10 1.94 8.14 14.90; Si11 5.79 8.23 14.81; Si17 5.76 4.07 12.99; Si20 3.85 5.44 13.05; C83 3.87 4.68 16.92; C84 4.27 6.07 16.68; H85 3.64 4.31 17.91; H86 3.85 3.96 16.11; H87 3.86 6.74 17.44; H88 5.36 6.18 16.77", "the path's end": "Si2 3.80 1.42 14.87; Si3 7.54 1.53 14.94; Si5 5.60 2.93 14.90; Si8 4.01 6.59 14.90; Si10 2.07 7.99 14.94; Si11 5.81 8.10 14.87; Si17 5.76 4.09 12.89; Si20 3.85 5.42 12.89; C83 5.39 4.24 16.29; C84 4.22 5.27 16.29; H85 6.34 4.76 16.36; H86 5.31 3.67 17.23; H87 3.26 4.75 16.35; H88 4.30 5.84 17.23"}, "notes_on_the_results": {"doubts": ["At the saddle none of the step's own bonds is clearly forming or breaking: each is either well beyond a bond's length or little changed by the unstable mode, in which H85 moves most. So it's either a very loose saddle or that of another motion on the way, such as a group's turning. Values that rest on it are this path's, and a better path may lie lower."]}, "run_times": ["relaxations with the learned potential PET-MAD and D3(BJ) (82 atoms): 25 s on 8 vCPUs (AMD EPYC).", "r²SCAN+rVV10 relaxation in our DFT code, with the learned potential PET-MAD choosing the steps, 8 runs (82 to 88 atoms): 34 to 446 s each on 16 vCPUs (AMD EPYC, Intel Xeon).", "r²SCAN+rVV10 single point in our DFT code, with a search for lower electronic states, 14 runs (82 to 88 atoms): 92 to 547 s each on 16 vCPUs (AMD EPYC, Intel Xeon).", "search for the step's paths with the learned potential PET-MAD and D3(BJ), 2 runs (88 atoms): 1,005 to 2,116 s each on 16 vCPUs (AMD EPYC).", "r²SCAN+rVV10 relaxation of a molecule in our DFT code, with the learned potential PET-MAD choosing the steps (6 atoms): 15 s on 8 vCPUs (AMD EPYC).", "r²SCAN+rVV10 single point of a molecule in our DFT code, with a search for lower electronic states (6 atoms): 28 s on 8 vCPUs (AMD EPYC).", "r²SCAN+rVV10 search for saddles and their ends in our DFT code, with the learned potential PET-MAD choosing the steps, 2 runs (88 atoms): 2,467 to 2,613 s each on 16 vCPUs (AMD EPYC).", "rev-vdW-DF2 single point of a molecule in our DFT code, with a search for lower electronic states (6 atoms): 9 s on 8 vCPUs (AMD EPYC).", "RPBE single point of a molecule in our DFT code, with a search for lower electronic states (6 atoms): 5 s on 8 vCPUs (AMD EPYC).", "HSE06-D3(BJ) single point of a molecule in our DFT code, with a search for lower electronic states (6 atoms): 13 s on 8 vCPUs (AMD EPYC).", "rev-vdW-DF2 single point in our DFT code, with a search for lower electronic states, 2 runs (82 to 88 atoms): 63 to 86 s each on 16 vCPUs (AMD EPYC).", "RPBE single point in our DFT code, with a search for lower electronic states, 2 runs (82 to 88 atoms): 52 to 83 s each on 16 vCPUs (AMD EPYC, Intel Xeon).", "HSE06-D3(BJ) single point in our DFT code, with a search for lower electronic states (82 atoms): 20 s on one H200.", "rev-vdW-DF2 single points on 3 structures in our DFT code, with a search for lower electronic states, 2 runs (88 atoms): 205 to 589 s each on 16 vCPUs (AMD EPYC, Intel Xeon).", "RPBE single points on 3 structures in our DFT code, with a search for lower electronic states, 2 runs (88 atoms): 159 to 217 s each on 16 vCPUs (AMD EPYC, Intel Xeon 6975P-C).", "HSE06-D3(BJ) single points on 3 structures in our DFT code, with a search for lower electronic states, 2 runs (88 atoms): 42 to 44 s each on one H100.", "r²SCAN+rVV10 force constants by finite differences in our DFT code, 8 runs (82 to 88 atoms): 751 to 9,835 s each on 16 vCPUs (AMD EPYC, AMD EPYC 9755, Intel Xeon, Intel Xeon Platinum 8259CL).", "r²SCAN+rVV10 force constants by finite differences in our DFT code (6 atoms): 66 s on 8 vCPUs (AMD EPYC).", "HSE06-D3(BJ) single point in our DFT code, with a search for lower electronic states (88 atoms): 15 s on one H100."]}